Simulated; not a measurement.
{"series": "β-Hydride elimination from X in NbX5, in the gas", "what_changes": "the ligand X", "about": "These values are gathered from the members' own records, and the series may have further members that aren't given here. A pair of members is compared in the methods that have both. The methods disagree on it if two put it in opposite orders, each by more than any stated margin, and it's otherwise too close to tell if one is within that margin. Signs are counted likewise. A percentage is null where the mean size is within the margin. Agreement between methods doesn't show that they're right.", "quantities": [{"quantity": "the reaction's enthalpy at 298 K, in kJ/mol", "methods_and_checks": ["Single points, in Gaussian bases, on PBE0-D3(BJ) structures, with shared vibrational and spin–orbit terms. CCSD(T) is in a triple-zeta basis, with MP2's correction to quadruple zeta. A member may never have been made. The check that follows covers only the members that are marked as within it. On 16 measured enthalpies of reductive elimination (of H2, CH4, SiH4 or a halogen, mostly from groups 13 and 14), ωB97M-V is off by a mean of 11 kJ/mol (3.7%), and passes the marks that were set beforehand."], "members": [{"member": "NbEt5 (X = Et)", "ωB97M-V": 99.6, "PBE0-D3(BJ)": 111.0, "r²SCAN-D4": 107.2, "ωB97M(2)": 103.5, "CCSD(T)": 99.9}, {"member": "Nb(NMe2)5 (X = NMe2, dimethylamido)", "ωB97M-V": 151.2, "PBE0-D3(BJ)": 159.1, "r²SCAN-D4": 164.0, "ωB97M(2)": 160.1, "CCSD(T)": 158.1}, {"member": "Nb(NEtMe)5 (X = NEtMe, ethylmethylamido)", "ωB97M-V": 124.1, "PBE0-D3(BJ)": 126.7, "r²SCAN-D4": 130.5, "ωB97M(2)": 135.5}, {"member": "Nb(NEt2)5 (X = NEt2, diethylamido)", "ωB97M-V": 108.5, "PBE0-D3(BJ)": 111.8, "r²SCAN-D4": 114.2, "ωB97M(2)": 117.6}, {"member": "Nb(OMe)5 (X = OMe, methoxo)", "ωB97M-V": 203.9, "PBE0-D3(BJ)": 211.8, "r²SCAN-D4": 217.8, "ωB97M(2)": 207.0, "CCSD(T)": 203.9}, {"member": "Nb(OEt)5 (X = OEt, ethoxo)", "ωB97M-V": 183.2, "PBE0-D3(BJ)": 187.5, "r²SCAN-D4": 191.3, "ωB97M(2)": 187.9, "CCSD(T)": 187.6}, {"member": "Nb(OiPr)5 (X = OiPr, isopropoxo)", "ωB97M-V": 170.5, "PBE0-D3(BJ)": 172.6, "r²SCAN-D4": 174.5, "ωB97M(2)": 175.8}], "agreement": {"margin": 4.0, "all methods": {"on_each_member's_sign": {"agree": 7, "disagree": 0}, "on_each_pair's_order": {"agree": 20, "disagree": 0, "too_close_to_tell": 1}}, "PBE0-D3(BJ) against ωB97M-V": {"on_each_member's_sign": {"agree": 7, "disagree": 0}, "on_each_pair's_order": {"agree": 20, "disagree": 0, "too_close_to_tell": 1}, "mean_difference": 5.64, "mean_absolute_difference_as_percent_of_the_mean_size": 3.8, "mean_absolute_difference_in_changes_between_members_as_percent_of_their_mean_size": 8.5}, "r²SCAN-D4 against ωB97M-V": {"on_each_member's_sign": {"agree": 7, "disagree": 0}, "on_each_pair's_order": {"agree": 21, "disagree": 0}, "mean_difference": 8.36, "mean_absolute_difference_as_percent_of_the_mean_size": 5.6, "mean_absolute_difference_in_changes_between_members_as_percent_of_their_mean_size": 9.0}, "ωB97M(2) against ωB97M-V": {"on_each_member's_sign": {"agree": 7, "disagree": 0}, "on_each_pair's_order": {"agree": 21, "disagree": 0}, "mean_difference": 6.63, "mean_absolute_difference_as_percent_of_the_mean_size": 4.5, "mean_absolute_difference_in_changes_between_members_as_percent_of_their_mean_size": 7.8}, "CCSD(T) against ωB97M-V": {"on_each_member's_sign": {"agree": 4, "disagree": 0}, "on_each_pair's_order": {"agree": 6, "disagree": 0}, "mean_difference": 2.9, "mean_absolute_difference_as_percent_of_the_mean_size": 1.8, "mean_absolute_difference_in_changes_between_members_as_percent_of_their_mean_size": 7.2}}}, {"quantity": "the saddle point's enthalpy over the separate reactants at 298 K, in kJ/mol", "methods_and_checks": ["Single points, in Gaussian bases, on PBE0-D3(BJ) structures, with shared vibrational and spin–orbit terms. CCSD(T) is in a triple-zeta basis, with MP2's correction to quadruple zeta. A member may never have been made. The check that follows covers only the members that are marked as within it. A check on 9 measured activation energies (of β-hydride elimination from alkyls of B, Al and Ga, and of the decay of SiH4, Si2H6 and GeH4) missed its marks, as only 5 gave a saddle in PBE0. With ωB97M-V added for such saddles, 9 of the same cases give one, and ωB97M-V is off by a mean of 10 kJ/mol (6.3%), and most on Si2H6, whose saddle lies under its products. Its changes between like molecules are 83% off, and too few are clear for a verdict."], "members": [{"member": "NbEt5 (X = Et)", "note": "PBE0-D3(BJ) gave no saddle here that could be followed down to both sides, so for this barrier the structures and vibrations of the saddle and the reactants are ωB97M-V's. In enthalpy the saddle lies below the separate products, so parting those takes more than this barrier.", "ωB97M-V": 99.2, "PBE0-D3(BJ)": 111.2, "r²SCAN-D4": 107.4, "ωB97M(2)": 100.1, "CCSD(T)": 99.2}, {"member": "Nb(NMe2)5 (X = NMe2, dimethylamido)", "note": "In enthalpy the saddle lies below the separate products, so parting those takes more than this barrier.", "ωB97M-V": 146.5, "PBE0-D3(BJ)": 156.5, "r²SCAN-D4": 152.9, "ωB97M(2)": 149.3, "CCSD(T)": 146.4}, {"member": "Nb(NEtMe)5 (X = NEtMe, ethylmethylamido)", "ωB97M-V": 136.3, "PBE0-D3(BJ)": 142.7, "r²SCAN-D4": 135.2, "ωB97M(2)": 139.0}, {"member": "Nb(NEt2)5 (X = NEt2, diethylamido)", "ωB97M-V": 138.9, "PBE0-D3(BJ)": 143.4, "r²SCAN-D4": 135.3, "ωB97M(2)": 140.2}, {"member": "Nb(OMe)5 (X = OMe, methoxo)", "note": "In enthalpy the saddle lies below the separate products, so parting those takes more than this barrier.", "ωB97M-V": 192.0, "PBE0-D3(BJ)": 201.9, "r²SCAN-D4": 199.8, "ωB97M(2)": 195.5, "CCSD(T)": 192.3}, {"member": "Nb(OEt)5 (X = OEt, ethoxo)", "note": "In enthalpy the saddle lies below the separate products, so parting those takes more than this barrier.", "ωB97M-V": 162.9, "PBE0-D3(BJ)": 170.3, "r²SCAN-D4": 167.0, "ωB97M(2)": 167.4}, {"member": "Nb(OiPr)5 (X = OiPr, isopropoxo)", "note": "In enthalpy the saddle lies below the separate products, so parting those takes more than this barrier.", "ωB97M-V": 146.3, "PBE0-D3(BJ)": 154.5, "r²SCAN-D4": 148.0, "ωB97M(2)": 153.4}], "agreement": {"margin": 4.0, "all methods": {"on_each_member's_sign": {"agree": 7, "disagree": 0}, "on_each_pair's_order": {"agree": 19, "disagree": 1, "too_close_to_tell": 1}}, "PBE0-D3(BJ) against ωB97M-V": {"on_each_member's_sign": {"agree": 7, "disagree": 0}, "on_each_pair's_order": {"agree": 19, "disagree": 0, "too_close_to_tell": 2}, "mean_difference": 8.34, "mean_absolute_difference_as_percent_of_the_mean_size": 5.7, "mean_absolute_difference_in_changes_between_members_as_percent_of_their_mean_size": 9.5}, "r²SCAN-D4 against ωB97M-V": {"on_each_member's_sign": {"agree": 7, "disagree": 0}, "on_each_pair's_order": {"agree": 19, "disagree": 0, "too_close_to_tell": 2}, "mean_difference": 3.36, "mean_absolute_difference_as_percent_of_the_mean_size": 3.2, "mean_absolute_difference_in_changes_between_members_as_percent_of_their_mean_size": 17.1}, "ωB97M(2) against ωB97M-V": {"on_each_member's_sign": {"agree": 7, "disagree": 0}, "on_each_pair's_order": {"agree": 19, "disagree": 0, "too_close_to_tell": 2}, "mean_difference": 3.26, "mean_absolute_difference_as_percent_of_the_mean_size": 2.2, "mean_absolute_difference_in_changes_between_members_as_percent_of_their_mean_size": 7.6}, "CCSD(T) against ωB97M-V": {"on_each_member's_sign": {"agree": 3, "disagree": 0}, "on_each_pair's_order": {"agree": 3, "disagree": 0}, "mean_difference": 0.0667, "mean_absolute_difference_as_percent_of_the_mean_size": 0.1, "mean_absolute_difference_in_changes_between_members_as_percent_of_their_mean_size": 0.4}}}]}